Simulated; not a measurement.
{"formula": "AgGa2Sn", "space_group": "C2/c", "property": "relaxed structure and formation energy", "method": {"name": "r²SCAN", "program": "dft", "known_error": "On alloys and other crystals with few anions or none in our tests, it missed measured formation enthalpies by 0.05 eV per atom and volumes by 1.5% on average. Its competing phases and elements may have used any of our builds. Put on one zero, their energies agreed within 0.13 meV per atom in nine of ten, but about one magnetic run in fifty ended in another state."}, "notes": ["The values with spin–orbit coupling rest on a further run, with no atom moved. All the others leave it out.", "The hull is built from a list of measured and predicted phases of these elements, in the same method. Most of those were relaxed by a learned potential and then loosely by DFT, which in a few left the potential's cell as it was.", "In our tests the cohesive energies of 22 transition metals missed by 0.4 eV per atom on average, and a compound carries its elements' errors in proportion.", "The states at the Fermi level are averaged over about 0.1 eV.", "The formation energy is relative to fcc Ag, α-Ga and grey Sn.", "Our list of phases has no other structure of this formula, so none was compared.", "r²SCAN puts grey tin, the reference for Sn, about 0.1 eV per atom too far below white tin, the metal (against the real difference in Mehl et al., arXiv:2010.07168). So a metal's formation energy can be about 0.1 eV too high for each Sn atom, as our fit to measured intermetallics also finds, with a wide scatter. That changes its energy above the hull only where elemental Sn is a competing phase."], "values": {"formation_energy_eV_per_atom": 0.125, "energy_above_hull_meV_per_atom": 130, "cohesive_energy_eV_per_atom": 2.83, "band_gap_eV": 0.0, "states_at_fermi_level_per_eV_per_atom": 0.34, "unenhanced_sommerfeld_coefficient_mJ_per_K2_per_mol_of_atoms": 0.8, "density_g_per_cm3": 7.31, "volume_Å3_per_atom": 20.79, "magnetic_order": "none", "formation_energy_with_spin_orbit_eV_per_atom": 0.126, "band_gap_with_spin_orbit_eV": 0.0, "states_at_fermi_level_with_spin_orbit_per_eV_per_atom": 0.34, "dimensions_of_bonding": 3, "is_polar": false, "nearest_neighbours_Å": {"Ga–Ga": 2.67, "Ag–Ga": 2.69, "Ga–Sn": 2.88}, "neighbours": {"Ag": "4 Ga (2 at 2.69 and 2 at 2.83 Å), 2 Ag at 2.76 Å and 4 Sn (2 at 2.89 and 2 at 3.45 Å)", "Ga": "5 Ga at 2.67 to 3.04 Å, 2 Ag at 2.69 and 2.83 Å and 1 Sn at 2.88 Å", "Sn": "2 Ga at 2.88 Å, 4 Ag (2 at 2.89 and 2 at 3.45 Å) and 2 Sn at 3.21 Å"}, "lowest_mixture_of_other_formulas": [{"formula": "Ga", "share_of_atoms": 0.417}, {"formula": "Ag3Ga", "space_group": "R3", "share_of_atoms": 0.333, "formation_energy_eV_per_atom": -0.014, "structure_is_by_analogy": true}, {"formula": "Sn", "share_of_atoms": 0.25}], "energy_above_that_mixture_meV_per_atom": 130}, "structure": {"cell": {"a": 6.62, "b": 11.276, "c": 5.484, "beta": 125.67}, "sites": [["Ag", "4e", 0, 0.0123, 0.25], ["Ga", "8f", 0.0744, 0.2092, 0.0346], ["Sn", "4e", 0, 0.4261, 0.25]], "relaxed_in": "r²SCAN", "before_relaxation": {"source": "a calculated one from the Alexandria database", "space_group": "C2/c", "cell": {"a": 6.257, "b": 11.705, "c": 5.589, "beta": 122.17}, "sites": [["Ag", "4e", 0, 0.0071, 0.25], ["Ga", "8f", 0.0628, 0.2087, 0.0308], ["Sn", "4e", 0, 0.4295, 0.25]]}}, "notes_on_the_results": {"notes": ["DFT reaches this structure both by itself and after a learned potential has taken the relaxation's first steps. No distortion of lower symmetry was looked for, except any that an order of spins or orbitals brings, so the crystal may be unstable against one.", "No moments survive from a start with parallel spins."]}, "run_times": {"relaxation_and_ground_state": ["The learned potential PET-MAD, first guess at the structure, which DFT may not use (8 atoms): 10 s on 4 vCPUs (AMD EPYC).", "r²SCAN single point, 4 runs (8 atoms): from 8 s (48 k-points, spin-polarised) to 28 s (192 k-points, spin-polarised, light settings) on 4 vCPUs, summing to 64 s.", "r²SCAN single point (8 atoms, 576 k-points): 9 s on 16 vCPUs (Intel Xeon).", "r²SCAN relaxation, 2 runs (8 atoms): 13 s (245 k-points, 9 steps) and 28 s (576 k-points, 7 steps) on 16 vCPUs (Intel Xeon).", "r²SCAN relaxation (8 atoms, 90 k-points, 5 steps): 12 s on 4 vCPUs (AMD EPYC).", "r²SCAN single point with band energies (8 atoms, 288 k-points, bands at 370 k-points): 11 s on 16 vCPUs (Intel Xeon).", "r²SCAN single point with density of states (8 atoms, 135 k-points, 1,080-point k-mesh for the density of states): 9 s on 16 vCPUs (Intel Xeon).", "r²SCAN+SOC single point with density of states (8 atoms, 135 k-points, 1,080-point k-mesh for the density of states): 48 s on 16 vCPUs (Intel Xeon).", "Together these used 37 vCPU-minutes."]}}